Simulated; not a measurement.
{"material": "AlN with Sc on 16.7% of the cation sites, with the dopants in quasi-random arrangement 2, stress-free", "series": ["AlN with 8 Sc on cation sites, in a cell of 48 formula units, stress-free: the dopants' arrangement changes", "AlN with 8 X on cation sites, in a cell of 48 formula units, with the dopants in quasi-random arrangement 2, stress-free: the element X changes", "AlN with n Sc on cation sites, in a cell of 48 formula units, with the dopants in quasi-random arrangement 2, stress-free: the number n changes"], "method": "Plane-wave PAW DFT in our DFT code, with static nuclei, in a neutral periodic cell of 48 formula units, Al40Sc8N48. Structures were searched with the learned potential PET-MAD, which also proposed the steps, and relaxed on r²SCAN+rVV10's forces at the k-point (¼, ¼, ¼). Values in r²SCAN, PBEsol and LDA are each relaxed again in that functional, on its own lattice, and HSE06's are single points on the r²SCAN+rVV10 structures. Energies, gaps and charges are taken on four k-points that include Γ, after a search for lower electronic states, which also tries spin in the main method, and in the others if the gap is narrow. A gap is between the last filled and the first empty level there, a defect's included. The smooth cutoff is centred at 570 eV, or 510 eV in HSE06. The cell's size and c/a are free, and it keeps its hexagonal shape. The cations are in one fixed quasi-random arrangement. Coordinations are Hoppe's effective ones, with their weighted bond lengths. The dopants' and vacancies' sites aren't searched again in the reversed state, so it can differ in energy. Uniform reversal is a climbing elastic band on which the columns of atoms along c are held in step. The atoms are otherwise free. A barrier is its top over the starting state. That top wasn't tested for a second unstable direction, so a lower way may lie beside it. The polarisation is half the charge that a reversal moves along c, by Berry phases. Those phases, and the images' and the reversed state's energies, are at (¼, ¼, ¼). The steepest slope is the field along c at which the band's own path would run downhill throughout. Nothing is relaxed in a field, so it only estimates the intrinsic coercive field. Real films switch by nuclei and moving walls, at lower fields. The free path holds no atoms, and its barrier depends on the cell's size. It was searched with PET-MAD, on which its way between the saddles rests. The other methods have only the saddle that is highest in the main one.", "known_errors": ["The checks against measurements give mean differences, for r²SCAN+rVV10 unless another method is named. Our marks were set beforehand. A value's is in brackets, and changes between compositions or stresses have to be within 50% of their size, with 80% going the right way.", "The polarisation, against the remanent one of AlScN, AlBN, AlYN, AlGdN, GaScN and ZnMgO films: 7% off on 15 values (mark 10%); the changes are 37% off; 6 of 6 go the right way. This met our marks.", "The steepest slope of a uniform reversal's energy against its polarisation, in stress-free cells, against alloy films' coercive fields: 4.0 times as large on 9 values (mark 50%). This missed our marks. In clamped AlScN it's 6 times. Films switch by nuclei and moving walls.", "That slope's relative changes, against those of coercive fields: the changes are 39% off; 12 of 14 go the right way. This met our marks.", "Barriers have no measured values. Other dopants weren't checked, nor the effects of vacancies.", "VASP's r²SCAN+rVV10 differs by 1% on 6 barriers (of 228 meV per formula unit on average).", "In undoped crystals, on 24 barriers (of 409 meV per formula unit on average), the differences from the RPA are 3% for r²SCAN+rVV10, 4% for r²SCAN, 8% for PBEsol, 4% for LDA and 2% for HSE06.", "The free path is searched twice, the second time harder, and the lower sound one is kept. ", "Our DFT code warns that the Berry phases' mesh is coarse, but 2×2×4 k-points changed 7 polarisations by 0.2% at most.", "Another quasi-random arrangement of the dopants changed 12 uniform barriers by 4% on average, and 19 meV per formula unit at most."], "starting_state": {"r²SCAN+rVV10": {"a_A": 3.18, "c_A": 5.002, "c_over_a": 1.573, "mean_u": 0.3868, "least_and_most_buckling_of_a_column_A": [0.35, 0.62], "volume_per_cation_site_A3": 21.9, "by_element": {"Al": {"coordination": 4.0, "bond_A": 1.899, "bader_charge_e": 2.5}, "Sc": {"coordination": 4.0, "bond_A": 2.061, "bader_charge_e": 1.89}, "N": {"coordination": 3.9, "bond_A": 1.916, "bader_charge_e": -2.4}}}, "gap_eV": {"r²SCAN+rVV10": 4.26, "HSE06": 5.15}}, "uniform_reversal": {"by the layered hexagonal structure": {"motion": "Each buckled layer flattens, and buckles the other way.", "barrier_meV_per_formula_unit": {"r²SCAN+rVV10": 148.2, "r²SCAN": 157.4, "PBEsol": 115.4, "LDA": 111.3, "HSE06": 145.6}, "polarisation_uC_per_cm2": {"r²SCAN+rVV10": 123.7, "r²SCAN": 123.8, "PBEsol": 122.6, "LDA": 124.2}, "steepest_slope_as_a_field_there_and_back_MV_per_cm": {"r²SCAN+rVV10": [21.5, 21.6], "r²SCAN": [22.6, 22.7], "PBEsol": [17.6, 17.7], "LDA": [17.5, 17.6]}, "reversed_state's_energy_meV_per_formula_unit": {"r²SCAN+rVV10": -0.9, "r²SCAN": -1.0, "PBEsol": -0.8, "LDA": -0.8}, "r²SCAN+rVV10": {"anions'_mean_travel_against_the_cations_A": 1.133, "effective_charge_of_an_anion_over_that_travel_e": -2.99, "images": {"charge_switched_uC_per_cm2": [0.0, 7.9, 18.6, 34.5, 56.8, 86.5, 125.3, 160.6, 190.4, 212.9, 228.9, 239.6, 247.5], "energy_meV_per_formula_unit": [0.0, 11.3, 41.2, 85.8, 129.5, 147.9, 140.2, 147.7, 129.5, 85.5, 40.2, 10.3, -0.9], "largest_force_left_eV_per_A": 0.07}}, "top": {"r²SCAN+rVV10": {"a_A": 3.332, "c_A": 4.327, "c_over_a": 1.299, "mean_u": 0.4686, "least_and_most_buckling_of_a_column_A": [0.08, 0.15], "volume_per_cation_site_A3": 20.8, "by_element": {"Al": {"coordination": 4.2, "bond_A": 1.936, "bader_charge_e": 2.52}, "Sc": {"coordination": 4.7, "bond_A": 2.089, "bader_charge_e": 1.88}, "N": {"coordination": 4.2, "bond_A": 1.956, "bader_charge_e": -2.41}}}, "gap_eV": {"r²SCAN+rVV10": 2.82, "HSE06": 3.71}}}}, "lowest_free_path_found": {"search": "PET-MAD relaxed 10 paths, towards 1 reversed state. The one that was kept, by its r²SCAN+rVV10 top, began as the route by the layered hexagonal structure, taken by single columns. It has 20 high summits in PET-MAD, of which r²SCAN+rVV10 refined 1.", "barrier_meV_per_formula_unit": {"r²SCAN+rVV10": 75.7, "r²SCAN": 72.8, "PBEsol": 73.3, "LDA": 76.0, "HSE06": 72.6}, "r²SCAN+rVV10": {"barrier_eV_per_cell": 3.63, "barrier_over_the_lowest_uniform_one": 0.51, "columns_at_the_top": {"under a fifth of the way": 7, "on their way": 1, "over four fifths of the way": 16}}, "top": {"r²SCAN+rVV10": {"a_A": 3.194, "c_A": 5.029, "c_over_a": 1.574, "mean_u": 0.5425, "least_and_most_buckling_of_a_column_A": [-0.64, 0.63], "volume_per_cation_site_A3": 22.22, "by_element": {"Al": {"coordination": 3.9, "bond_A": 1.893, "bader_charge_e": 2.5}, "Sc": {"coordination": 4.0, "bond_A": 2.066, "bader_charge_e": 1.89}, "N": {"coordination": 3.8, "bond_A": 1.91, "bader_charge_e": -2.4}}}, "gap_eV": {"r²SCAN+rVV10": 3.64, "HSE06": 4.5}}}, "changes": {"from": "AlN with Sc on 16.7% of the cation sites, stress-free", "the barrier to uniform reversal by the layered hexagonal structure, in meV per formula unit": {"r²SCAN+rVV10": -1.2, "r²SCAN": -1.3, "PBEsol": -0.6, "LDA": -0.4, "HSE06": -1.3, "methods_agree_on_the_sign": "too close to tell"}, "the barrier on the lowest free path found, in meV per formula unit": {"r²SCAN+rVV10": -1.1, "r²SCAN": -1.2, "PBEsol": -0.5, "LDA": -0.4, "HSE06": -1.1, "methods_agree_on_the_sign": "too close to tell"}, "the polarisation that reverses by the layered hexagonal structure, in μC/cm²": {"r²SCAN+rVV10": 0.3, "r²SCAN": 0.3, "PBEsol": 0.3, "LDA": 0.4, "methods_agree_on_the_sign": "too close to tell"}}, "r²SCAN+rVV10_structure_at_the_top_by_the_layered_hexagonal_structure": {"cell_A": [[9.995, 0.0, 0.0], [0.0, 11.541, 0.0], [0.0, 0.0, 8.655]], "fractional_positions": {"Al": "0.9982 0.0023 0.9744; 0.1572 0.2524 0.9822; 0.0030 0.1681 0.2317; 0.1616 0.4183 0.2364; 0.9972 0.0017 0.4848; 0.1640 0.2532 0.4778; 0.0026 0.1686 0.7280; 0.1604 0.4154 0.7233; 0.9956 0.4984 0.9790; 0.1568 0.7509 0.9818; 0.0006 0.6613 0.2310; 0.1629 0.9162 0.2338; 0.9976 0.5004 0.4810; 0.1603 0.7485 0.4780; 0.0012 0.6646 0.7288; 0.1599 0.9137 0.7263; 0.3298 0.1685 0.2318; 0.4977 0.2541 0.4832; 0.3263 0.1713 0.7286; 0.5009 0.4229 0.7289; 0.3285 0.6714 0.2369; 0.5014 0.9151 0.2335; 0.3290 0.5030 0.4850; 0.5039 0.7460 0.4826; 0.3281 0.6713 0.7226; 0.5045 0.9133 0.7265; 0.6734 0.9995 0.9811; 0.8387 0.2500 0.9852; 0.6673 0.1657 0.2354; 0.8374 0.4167 0.2319; 0.6706 0.9955 0.4783; 0.8381 0.2517 0.4742; 0.8369 0.4169 0.7282; 0.6773 0.5003 0.9787; 0.8389 0.7455 0.9777; 0.6724 0.6644 0.2363; 0.6719 0.4996 0.4825; 0.8371 0.7480 0.4820; 0.6730 0.6640 0.7241; 0.8356 0.9119 0.7311", "Sc": "0.3283 0.9979 0.9760; 0.5020 0.2496 0.9751; 0.5001 0.4221 0.2313; 0.3328 0.9999 0.4786; 0.3226 0.5040 0.9720; 0.5056 0.7466 0.9753; 0.6732 0.1650 0.7202; 0.8376 0.9149 0.2253", "N": "0.0114 0.0078 0.2101; 0.1653 0.2542 0.2181; 0.0014 0.1658 0.4627; 0.1632 0.4188 0.4689; 0.9975 0.0028 0.7157; 0.1638 0.2509 0.7086; 0.9989 0.1668 0.9640; 0.1495 0.4109 0.9576; 0.0000 0.4980 0.2147; 0.1625 0.7516 0.2187; 0.9990 0.6632 0.4627; 0.1526 0.9117 0.4668; 0.9980 0.5017 0.7122; 0.1618 0.7498 0.7080; 0.0006 0.6625 0.9642; 0.1499 0.9100 0.9587; 0.3317 0.9975 0.2184; 0.4997 0.2425 0.2196; 0.3311 0.1788 0.4628; 0.5004 0.4220 0.4725; 0.3323 0.9993 0.7168; 0.4898 0.2563 0.7104; 0.3174 0.1744 0.9630; 0.5108 0.4279 0.9584; 0.3179 0.5085 0.2201; 0.5023 0.7462 0.2222; 0.3313 0.6698 0.4679; 0.5113 0.9091 0.4648; 0.3288 0.5028 0.7099; 0.5017 0.7460 0.7088; 0.3185 0.6786 0.9581; 0.5135 0.9219 0.9607; 0.6588 0.0033 0.2169; 0.8352 0.2501 0.2198; 0.6676 0.1667 0.4623; 0.8351 0.4165 0.4629; 0.6703 0.9874 0.7089; 0.8475 0.2565 0.7069; 0.6829 0.1612 0.9672; 0.8351 0.4130 0.9643; 0.6805 0.5040 0.2159; 0.8365 0.7382 0.2138; 0.6711 0.6649 0.4689; 0.8368 0.9145 0.4691; 0.6716 0.4985 0.7109; 0.8383 0.7478 0.7125; 0.6837 0.6598 0.9576; 0.8356 0.9131 0.9605"}}, "run_times": ["one route's r²SCAN+rVV10 relaxations and elastic bands in our DFT code, with starts and steps from PET-MAD (96 atoms): 298 s on 16 vCPUs (AMD EPYC).", "a search for paths with PET-MAD, and its r²SCAN+rVV10 saddles in our DFT code, 2 runs (96 atoms): 1,871 to 5,953 s each on 16 vCPUs (Intel Xeon, Intel Xeon 6975P-C).", "r²SCAN+rVV10 single points in our DFT code, with a search for lower electronic states and Bader charges (96 atoms): 891 s on 16 vCPUs (Intel Xeon).", "the phases, bands and saddle relaxed again in r²SCAN, in our DFT code, with steps from PET-MAD (96 atoms): 1,393 s on 8 vCPUs (Intel Xeon).", "r²SCAN single points in our DFT code, with a search for lower electronic states (96 atoms): 162 s on 16 vCPUs (Intel Xeon).", "the phases, bands and saddle relaxed again in PBEsol, in our DFT code, with steps from PET-MAD (96 atoms): 444 s on 8 vCPUs (Intel Xeon).", "PBEsol single points in our DFT code, with a search for lower electronic states (96 atoms): 35 s on 16 vCPUs (AMD EPYC).", "the phases, bands and saddle relaxed again in LDA, in our DFT code, with steps from PET-MAD (96 atoms): 1,220 s on 8 vCPUs (Intel Xeon).", "LDA single points in our DFT code, with a search for lower electronic states (96 atoms): 51 s on 16 vCPUs (Intel Xeon).", "HSE06 single points in our DFT code, with a search for lower electronic states (96 atoms): 515 s on 16 vCPUs (AMD EPYC).", "r²SCAN+rVV10 single points in our DFT code, with a search for lower electronic states and Berry phases (96 atoms): 202 s on 16 vCPUs (AMD EPYC).", "r²SCAN single points in our DFT code, with a search for lower electronic states and Berry phases (96 atoms): 148 s on 16 vCPUs (AMD EPYC).", "PBEsol single points in our DFT code, with a search for lower electronic states and Berry phases (96 atoms): 41 s on 16 vCPUs (AMD EPYC).", "LDA single points in our DFT code, with a search for lower electronic states and Berry phases (96 atoms): 36 s on 16 vCPUs (AMD EPYC)."]}